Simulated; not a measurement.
{"formula": "Ni15InAl4", "space_group": "P4/mmm", "property": "plasma frequency and Fermi velocity", "method": {"name": "r²SCAN", "program": "The DFT code and BoltzTraP2 26.3.1", "known_error": "In our tests on 28 metals, its plasma frequencies missed the measured ones by 13% in the median and were mostly too high, most of all in the magnets Fe and FeSn, at 1.7 and 2.6 times the measured."}, "notes": ["BoltzTraP2 interpolated the bands from 1512 irreducible k-points. The sums over the Fermi surface are at 300 K, without spin–orbit coupling. The plasma frequency is Drude's, unscreened. All electrons are taken to have one mean free path λ, which isn't calculated. Correlations that make electrons heavier are left out.", "These are the figures of the magnetic order that is given, and can change much with that order.", "The remaining notes are on the crystal's structure and ground state.", "r²SCAN can give a metal moments that are too large, or that the real one lacks, and can choose the wrong order."], "caution": "The crystal's structure or ground state is in some doubt; see the notes after the results.", "values": {"plasma_frequency_eV": 3.91, "rms_fermi_velocity_1e5_m_per_s": 3.55, "resistivity_times_mean_free_path_1e-16_ohm_m2": 13.4, "lowest_plasma_frequency_eV": 3.49, "highest_plasma_frequency_eV": 4.1, "resistivity_times_mean_free_path_along_best_axis_1e-16_ohm_m2": 12.1, "resistivity_times_mean_free_path_along_worst_axis_1e-16_ohm_m2": 17.3, "spin_polarisation_of_current_percent": 14}, "structure": {"cell": {"a": 3.568, "c": 17.754}, "sites": [["Ni", "1a", 0, 0, 0], ["Ni", "2e", 0, 0.5, 0.5], ["Ni", "2g", 0, 0, 0.2064], ["Ni", "2g", 0, 0, 0.4021], ["Ni", "4i", 0, 0.5, 0.1095], ["Ni", "4i", 0, 0.5, 0.3043], ["In", "1c", 0.5, 0.5, 0], ["Al", "2h", 0.5, 0.5, 0.2065], ["Al", "2h", 0.5, 0.5, 0.4023]], "relaxed_in": "r²SCAN", "starting_structure": "a calculated one from the Alexandria database"}, "ground_state": {"method": "r²SCAN", "program": "dft", "energy_above_hull_meV_per_atom": 19, "magnetic_order": "ferromagnetic", "kind_of_order_is_decided_in_this_method": false}, "notes_on_the_results": {"notes": ["The plasma frequency is 4.10 eV in the ab plane and 3.49 along c, with a root mean square of 3.91.", "The resistivity times λ is 12.1 × 10⁻¹⁶ Ω m² in the ab plane and 17.3 along c, with a harmonic mean of 13.4.", "The mean plasma frequency is 2.95 eV for the majority spin and 2.56 eV for the minority spin, which add in squares. In these sums the two spins have 0.10 and 0.42 states per eV and atom, with root-mean-square velocities of 6.00 and 2.60 × 10⁵ m/s. With one relaxation time, the current's spin polarisation is 14%, in favour of the majority spin.", "The remaining notes are on the crystal's structure and ground state.", "The magnetic order is undecided, since the lowest states are too close to rank with confidence."]}, "run_times": {"this_property": ["r²SCAN single point with band energies, 22 runs (20 atoms, 968 k-points, spin-polarised): from 39 s (bands at 128 k-points) to 3.1 min (bands at 216 k-points) on 16 vCPUs, summing to 42 min.", "BoltzTraP2, band interpolation and Boltzmann transport, 5 runs (20 atoms, 36 bands): from 9 s (45 irreducible k-points) to 35 s (1,512 irreducible k-points) on 4 vCPUs (AMD EPYC), summing to 80 s.", "Together these used 11 vCPU-hours."]}}